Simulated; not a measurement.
{"formula": "C6H18Cl4N2Pd", "space_group": "P-1", "property": "electric field gradients and quadrupole couplings", "method": {"name": "r²SCAN+rVV10", "program": "dft", "known_error": "In our tests on 74 crystals, 83 quadrupole couplings of various elements lay typically 10% from the measured ones, and within 25% four times in five, though small ones can be far off."}, "notes": ["The gradients are for atoms at rest. Vzz is the tensor's principal value of largest size. A coupling is the size of eQVzz/h, for the isotope's tabulated quadrupole moment Q (Stone, IAEA, INDC(NDS)-0833, 2021). A site's number counts its element's sites in the structure's order.", "Our tests had no ²H, and no ¹⁴N in a molecule. Where water or a CH₃, NH₃ or NH₄ group turns, a measured coupling is an average, and can be far smaller."], "caution": "Some of these results are doubtful; see the notes after them.", "values": {"sites": {"N1": {"Vzz_1e21_V_per_m2": 1.58, "asymmetry": 0.29, "isotope": "14N", "quadrupole_coupling_size_MHz": 0.781, "highest_NQR_line_MHz": 0.641}, "N2": {"Vzz_1e21_V_per_m2": 1.64, "asymmetry": 0.04, "isotope": "14N", "quadrupole_coupling_size_MHz": 0.812, "highest_NQR_line_MHz": 0.618}, "H1": {"Vzz_1e21_V_per_m2": 2.78, "asymmetry": 0.03, "isotope": "2H", "quadrupole_coupling_size_MHz": 0.192, "highest_NQR_line_MHz": 0.146}, "H2": {"Vzz_1e21_V_per_m2": 2.95, "asymmetry": 0.03, "isotope": "2H", "quadrupole_coupling_size_MHz": 0.204, "highest_NQR_line_MHz": 0.154}, "H3": {"Vzz_1e21_V_per_m2": 2.68, "asymmetry": 0.08, "isotope": "2H", "quadrupole_coupling_size_MHz": 0.185, "highest_NQR_line_MHz": 0.142}, "H4": {"Vzz_1e21_V_per_m2": 2.69, "asymmetry": 0.05, "isotope": "2H", "quadrupole_coupling_size_MHz": 0.186, "highest_NQR_line_MHz": 0.142}, "H5": {"Vzz_1e21_V_per_m2": 2.66, "asymmetry": 0.07, "isotope": "2H", "quadrupole_coupling_size_MHz": 0.184, "highest_NQR_line_MHz": 0.141}, "H6": {"Vzz_1e21_V_per_m2": 2.97, "asymmetry": 0.01, "isotope": "2H", "quadrupole_coupling_size_MHz": 0.206, "highest_NQR_line_MHz": 0.155}, "H7": {"Vzz_1e21_V_per_m2": 2.73, "asymmetry": 0.03, "isotope": "2H", "quadrupole_coupling_size_MHz": 0.189, "highest_NQR_line_MHz": 0.143}, "H8": {"Vzz_1e21_V_per_m2": 2.73, "asymmetry": 0.04, "isotope": "2H", "quadrupole_coupling_size_MHz": 0.189, "highest_NQR_line_MHz": 0.143}, "H9": {"Vzz_1e21_V_per_m2": 2.67, "asymmetry": 0.03, "isotope": "2H", "quadrupole_coupling_size_MHz": 0.184, "highest_NQR_line_MHz": 0.139}, "H10": {"Vzz_1e21_V_per_m2": 2.7, "asymmetry": 0.03, "isotope": "2H", "quadrupole_coupling_size_MHz": 0.187, "highest_NQR_line_MHz": 0.141}, "H11": {"Vzz_1e21_V_per_m2": 2.63, "asymmetry": 0.07, "isotope": "2H", "quadrupole_coupling_size_MHz": 0.182, "highest_NQR_line_MHz": 0.14}, "H12": {"Vzz_1e21_V_per_m2": 2.69, "asymmetry": 0.03, "isotope": "2H", "quadrupole_coupling_size_MHz": 0.186, "highest_NQR_line_MHz": 0.141}, "H13": {"Vzz_1e21_V_per_m2": 2.89, "asymmetry": 0.03, "isotope": "2H", "quadrupole_coupling_size_MHz": 0.2, "highest_NQR_line_MHz": 0.151}, "H14": {"Vzz_1e21_V_per_m2": 2.75, "asymmetry": 0.04, "isotope": "2H", "quadrupole_coupling_size_MHz": 0.19, "highest_NQR_line_MHz": 0.145}, "H15": {"Vzz_1e21_V_per_m2": 2.97, "asymmetry": 0.03, "isotope": "2H", "quadrupole_coupling_size_MHz": 0.205, "highest_NQR_line_MHz": 0.155}, "H16": {"Vzz_1e21_V_per_m2": 2.71, "asymmetry": 0.07, "isotope": "2H", "quadrupole_coupling_size_MHz": 0.187, "highest_NQR_line_MHz": 0.144}, "H17": {"Vzz_1e21_V_per_m2": 2.63, "asymmetry": 0.04, "isotope": "2H", "quadrupole_coupling_size_MHz": 0.182, "highest_NQR_line_MHz": 0.138}, "H18": {"Vzz_1e21_V_per_m2": 2.68, "asymmetry": 0.02, "isotope": "2H", "quadrupole_coupling_size_MHz": 0.185, "highest_NQR_line_MHz": 0.14}, "Pd1": {"Vzz_1e21_V_per_m2": null}, "Pd2": {"Vzz_1e21_V_per_m2": null}, "C1": {"Vzz_1e21_V_per_m2": 4.05, "asymmetry": 0.17}, "C2": {"Vzz_1e21_V_per_m2": -0.6, "asymmetry": 0.52}, "C3": {"Vzz_1e21_V_per_m2": 0.68, "asymmetry": 0.73}, "C4": {"Vzz_1e21_V_per_m2": -0.45, "asymmetry": 0.25}, "C5": {"Vzz_1e21_V_per_m2": 3.91, "asymmetry": 0.15}, "C6": {"Vzz_1e21_V_per_m2": -0.78, "asymmetry": 0.85}, "Cl1": {"Vzz_1e21_V_per_m2": 15.9, "asymmetry": 0.13, "Vzz_axis": "towards a neighbouring Pd", "isotope": "35Cl", "quadrupole_coupling_size_MHz": 31.5, "highest_NQR_line_MHz": 15.8}, "Cl2": {"Vzz_1e21_V_per_m2": 17.8, "asymmetry": 0.27, "Vzz_axis": "towards a neighbouring Pd", "isotope": "35Cl", "quadrupole_coupling_size_MHz": 35.2, "highest_NQR_line_MHz": 17.8}, "Cl3": {"Vzz_1e21_V_per_m2": 17.0, "asymmetry": 0.26, "Vzz_axis": "towards a neighbouring Pd", "isotope": "35Cl", "quadrupole_coupling_size_MHz": 33.6, "highest_NQR_line_MHz": 17.0}, "Cl4": {"Vzz_1e21_V_per_m2": 16.7, "asymmetry": 0.15, "Vzz_axis": "towards a neighbouring Pd", "isotope": "35Cl", "quadrupole_coupling_size_MHz": 33.0, "highest_NQR_line_MHz": 16.5}}}, "structure": {"cell": {"a": 7.028, "b": 8.045, "c": 11.647, "alpha": 69.62, "beta": 86.24, "gamma": 89.11}, "sites": [["N", "2i", 0.0161, 0.5512, 0.8102], ["N", "2i", 0.4818, 0.8682, 0.1676], ["H", "2i", 0.0619, 0.415, 0.1229], ["H", "2i", 0.0424, 0.5627, 0.1943], ["H", "2i", 0.1026, 0.8072, 0.7038], ["H", "2i", 0.1191, 0.557, 0.3784], ["H", "2i", 0.1301, 0.2513, 0.3196], ["H", "2i", 0.1527, 0.5211, 0.8371], ["H", "2i", 0.1381, 0.7691, 0.5081], ["H", "2i", 0.1587, 0.3658, 0.505], ["H", "2i", 0.2252, 0.5721, 0.6115], ["H", "2i", 0.3074, 0.0694, 0.5321], ["H", "2i", 0.3287, 0.2143, 0.694], ["H", "2i", 0.313, 0.9847, 0.3454], ["H", "2i", 0.3392, 0.8953, 0.156], ["H", "2i", 0.4378, 0.0207, 0.8829], ["H", "2i", 0.4844, 0.2332, 0.8645], ["H", "2i", 0.4372, 0.6962, 0.3488], ["H", "2i", 0.4694, 0.9094, 0.7183], ["H", "2i", 0.4908, 0.7987, 0.5352], ["Pd", "1a", 0, 0, 0], ["Pd", "1e", 0.5, 0.5, 0], ["C", "2i", 0.017, 0.7035, 0.6913], ["C", "2i", 0.0472, 0.4556, 0.4576], ["C", "2i", 0.0949, 0.6489, 0.585], ["C", "2i", 0.4641, 0.069, 0.5271], ["C", "2i", 0.4801, 0.1835, 0.7005], ["C", "2i", 0.4679, 0.9664, 0.3454], ["Cl", "2i", 0.0213, 0.8529, 0.2104], ["Cl", "2i", 0.2208, 0.8055, 0.9596], ["Cl", "2i", 0.2699, 0.2807, 0.0335], ["Cl", "2i", 0.4922, 0.4514, 0.2101]], "relaxed_in": "r²SCAN+rVV10", "starting_structure": "a measured one from the Crystallography Open Database"}, "ground_state": {"method": "r²SCAN+rVV10", "program": "dft", "energy_above_hull_meV_per_atom": 46, "magnetic_order": "none"}, "notes_on_the_results": {"notes": ["In 10²¹ V/m², Vzz comes out as −18.7 (asymmetry 0.04) at Pd1 and −19.6 (asymmetry 0.02) at Pd2. That isn't given as a value, since it's what is left of large parts that cancel, on which our codes have disagreed.", "By Löwdin's projections, Cl2's p orbital along the axis of Vzz holds 1.64 electrons, and the two across it 1.94 each on average; Cl3's p orbital along the axis of Vzz holds 1.65 electrons, and the two across it 1.93 each on average; Cl4's p orbital along the axis of Vzz holds 1.67 electrons, and the two across it 1.94 each on average. These counts move charge from anions to cations, so they compare only between sites with like neighbours, and to about 0.03 electron. In our tests such counts followed large changes of a gradient, but not always those of about 10%.", "Where the asymmetry is near 1, Vzz's sign and axis say little.", "The remaining notes are on the crystal's structure and ground state.", "Its volume ends 5% smaller than in the measured structure from which it began. The calculation leaves out thermal and zero-point expansion.", "In our tests on crystals of molecules, so narrow a gap in r²SCAN+rVV10 was typically 25 to 40% narrower than HSE06's."]}, "run_times": {"this_property": ["r²SCAN+rVV10 single point with electric field gradients (62 atoms, 72 k-points): 27 s on 16 vCPUs (AMD EPYC).", "r²SCAN+rVV10 single point (62 atoms, 72 k-points): 40 s on 16 vCPUs (AMD EPYC).", "Together these used 18 vCPU-minutes."]}}